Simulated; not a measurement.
{"material": "amorphous SiO₂/largely crystalline HfO₂ with an oxide layer of 50% Nd and 50% Sc, at 3.6×10¹⁴ cations/cm²", "family": "thinner and thicker dipole layers between amorphous silica and largely crystalline hafnia", "design": {"dopant": "Sc", "codopant": "Nd", "share": 50, "cations": 4}, "added_cations_1e14_per_cm2": {"Nd": 1.81, "Sc": 1.81}, "method": "Learned potentials made this structure. NEP89 quenched the two films, and PET-MAD relaxed them, and then, with every mass set to 25 u, melted the middle of the stack at 5000 K, held it at 3200 K for 4.5 ps, cooled it to 1400 K in 9 ps and then to 100 K, and relaxed it. r²SCAN in our DFT code at 500 eV (PAW, Γ point, dipole correction) then relaxed it for up to 12 steps, towards 0.12 eV/Å. Atoms tagged 0 stayed where the potentials put them, and those tagged 2 moved as one body. The undoped stacks' and crystalline oxides' values were calculated beforehand in our DFT code, with the same PAW files. A threshold shift is the vacuum step of a blank, which is the same stack with a layer of HfO₂, less this stack's. The learned potential is poor for open 4f shells, so it melted La in place of Nd, and only the DFT relaxation tells the two apart. There Nd is trivalent, with its 4f electrons held in the core, so their levels are left out of the gap. The blank's layer has as many cations as this one. What HSE06 adds to the blank is taken from a blank with eight. No cell was tested for whether bonds still join the silica to the hafnia.", "check_against_measurements": "At this dose the method failed its check. With La, Al and Y, mean shifts from the blank were 0.165 V off, where predicting no shift gives 0.166, though the three came out in the measured order. From the stack with no layer, which wasn't the check's zero, they were 0.05 V off. The measured values were interpolated or scaled from other doses, and the other elements and quantities are unchecked at this one. No measured shift was compared for Nd. Measured with Sc alone, in other stacks: −0.05 V for a whole film of its oxide, with fixed charge taken out (Adachi et al., ECS Transactions 11(4), 157, 2007).", "limits": "There is no silicon channel, gate metal or fixed charge, and the layer was put at the interface by hand. The potentials have no explicit long-range electrostatics. PET-MAD's energies favour large dipoles more than r²SCAN's do, so it probably exaggerates differences between layers. The slab's free faces can set its gap. The melt's height is fixed by an assumed volume for each oxide, which the added thickness mostly repeats.", "note": "This is one small glass. Its step scatters from glass to glass by 0.6 to 1.2 V, depending on the layer, so only the mean of many is a prediction. A state's shares are as our DFT code divides it among the atoms, and another division would give other shares.", "caution": "Some of these results are doubtful; see the notes after them.", "zero_of_the_shifts": "The blank only adds HfO₂ to HfO₂, which should shift nothing, yet its vacuum step lies 0.21 ± 0.05 V from that of the stack with no layer, for an unknown cause. So the zero of these shifts is unsure by about that much, and those from the blank were mostly more negative than the measured ones.", "threshold_shift_of_all_cells_V": {"mean": -0.239, "standard_error": 0.07, "cells": 127, "mean_from_the_stack_with_no_layer": -0.028}, "r2SCAN": {"vacuum_step_hafnia_less_silica_eV": -0.42, "slab_gap_eV": 4.242, "highest_filled_state_shares": {"O": 0.95, "Si": 0.0, "Hf": 0.05, "Nd": 0.0, "Sc": 0.0}, "lowest_empty_state_shares": {"O": 0.44, "Si": 0.07, "Hf": 0.08, "Nd": 0.39, "Sc": 0.01}, "threshold_shift_V": -0.767, "largest_force_left_eV_per_angstrom": 0.113, "dopants": {"Nd": {"effective_coordination_number": 5.01, "oxygen_bond_angstrom": 2.342, "share_of_its_oxygens_on_Si": 0.3, "share_of_its_oxygens_on_Hf": 0.7}, "Sc": {"effective_coordination_number": 4.59, "oxygen_bond_angstrom": 2.08, "share_of_its_oxygens_on_Si": 0.75, "share_of_its_oxygens_on_Hf": 0.38}}, "Si_O_Si_bridges": 40, "oxygens_on_one_Si": 16, "O_O_bonds": 0}, "structure_from_the_learned_potentials": {"cell_angstrom": [10.5, 10.5, 28.0], "elements": "O O O O O O Si O O O O O Si Si O O Si O O Si O O Si Si O O O Si O Si Si O O O O O Si O O O Si O O Si Si Si O Si Si Si Si Si O O Si Si O O O O O Si O O Si O O O O O O O Hf O Hf Hf O Hf Hf Hf O Hf O O O O O O O Hf Hf O Hf Hf O O O O Hf O O O Hf O O O O Hf O O O O O Hf O O O Hf Hf Hf O Hf O O O Hf Hf O O O O O O O O O O Hf Hf O O O Hf O O Nd Sc Nd Sc O O O O O", "tags": "1101110100001111010000111111010101100110101000101111100111111001100000012111212122221221212121112122112121121112211121111222212211221222212111221111111111", "positions_angstrom": [[10.154, 3.342, 10.862], [4.0, 9.401, 13.039], [5.738, 10.232, 6.328], [4.364, 5.54, 16.729], [3.167, 10.483, 17.095], [4.463, 2.211, 10.338], [6.43, 6.566, 7.556], [3.044, 3.605, 14.795], [1.25, 0.537, 7.441], [0.655, 1.933, 5.32], [3.642, 8.702, 6.766], [6.142, 5.999, 9.077], [6.516, 3.95, 12.456], [4.828, 6.317, 9.963], [10.067, 1.238, 9.087], [5.327, 7.263, 14.087], [0.728, 7.141, 7.957], [2.178, 1.746, 9.525], [9.621, 7.134, 5.41], [8.644, 1.46, 8.295], [10.139, 5.967, 7.714], [3.02, 0.403, 5.648], [5.417, 5.477, 17.948], [0.722, 10.294, 13.634], [7.463, 8.098, 12.447], [8.312, 1.326, 11.416], [10.02, 7.407, 11.924], [4.213, 2.711, 15.436], [0.461, 9.756, 5.215], [6.232, 6.962, 12.78], [0.999, 1.764, 8.477], [3.954, 4.94, 10.057], [2.16, 6.698, 7.304], [0.819, 7.446, 9.536], [7.606, 3.939, 11.282], [4.944, 6.432, 6.841], [1.363, 0.512, 5.824], [7.984, 2.612, 9.208], [9.771, 9.644, 13.16], [7.773, 0.113, 8.069], [3.599, 0.987, 9.629], [8.379, 9.39, 5.898], [6.626, 2.473, 13.128], [7.14, 9.61, 6.955], [4.124, 10.233, 6.705], [3.674, 7.267, 7.476], [4.886, 4.026, 12.204], [10.28, 2.947, 6.305], [0.918, 7.129, 11.108], [9.094, 8.142, 13.015], [2.875, 9.508, 11.908], [8.609, 2.762, 10.727], [2.359, 3.377, 11.546], [0.056, 8.493, 7.361], [9.87, 8.713, 5.908], [3.852, 3.62, 11.006], [1.632, 10.491, 12.311], [2.158, 8.049, 11.641], [6.54, 9.787, 16.87], [10.3, 7.242, 17.136], [0.43, 3.959, 13.283], [9.252, 5.818, 6.358], [8.962, 2.128, 6.843], [5.328, 6.91, 11.4], [0.86, 4.038, 11.751], [9.746, 4.379, 5.714], [3.961, 7.389, 9.072], [6.796, 8.162, 7.619], [7.65, 5.815, 6.763], [4.055, 0.388, 8.199], [0.745, 3.134, 7.621], [3.61, 10.207, 10.616], [5.204, 6.712, 21.255], [7.53, 7.486, 16.881], [5.067, 0.594, 17.441], [8.816, 5.868, 17.327], [5.203, 2.828, 22.728], [6.808, 8.469, 18.585], [3.453, 4.124, 22.358], [1.172, 0.172, 16.514], [1.704, 2.828, 22.731], [6.955, 9.375, 22.356], [10.454, 0.345, 20.97], [6.953, 2.874, 20.774], [8.689, 6.848, 19.141], [5.206, 8.08, 22.726], [5.203, 0.02, 22.78], [7.435, 0.103, 14.453], [3.452, 2.873, 20.773], [0.08, 3.169, 15.047], [3.454, 9.374, 22.356], [4.99, 9.481, 18.797], [6.951, 4.124, 22.358], [0.043, 2.896, 18.668], [1.205, 9.725, 18.373], [1.692, 4.255, 18.456], [3.454, 0.346, 20.966], [8.752, 1.846, 19.146], [8.702, 6.71, 21.256], [10.457, 8.124, 20.77], [2.798, 6.501, 14.598], [8.982, 4.225, 18.545], [10.454, 9.372, 22.357], [1.77, 1.78, 19.2], [3.455, 5.596, 20.969], [9.829, 9.862, 16.494], [5.147, 1.676, 19.156], [1.703, 6.71, 21.254], [0.561, 1.148, 14.5], [10.291, 4.772, 16.236], [6.893, 4.944, 17.462], [8.704, 8.079, 22.727], [8.703, 0.021, 22.785], [7.175, 3.13, 18.7], [4.882, 1.229, 15.165], [6.75, 5.43, 13.143], [10.455, 2.872, 20.776], [8.172, 9.135, 15.796], [10.168, 8.452, 18.712], [3.295, 3.129, 18.788], [1.578, 9.42, 14.761], [5.205, 1.461, 21.255], [3.455, 8.123, 20.771], [1.703, 5.27, 22.781], [5.203, 5.27, 22.783], [6.979, 2.025, 15.127], [1.704, 1.46, 21.258], [8.705, 2.829, 22.731], [5.081, 4.229, 18.942], [8.687, 2.909, 15.008], [8.7, 5.27, 22.784], [6.952, 5.596, 20.968], [1.758, 7.214, 19.081], [6.957, 8.125, 20.77], [1.703, 8.078, 22.725], [6.956, 0.348, 20.968], [1.705, 0.019, 22.783], [3.047, 8.787, 18.58], [10.453, 4.124, 22.36], [3.205, 7.976, 16.803], [5.439, 6.804, 18.907], [8.494, 9.453, 18.833], [8.706, 1.461, 21.259], [10.451, 5.596, 20.97], [1.151, 5.557, 11.266], [1.816, 6.042, 16.818], [3.462, 8.306, 14.768], [6.657, 0.232, 12.312], [4.396, 5.348, 14.687], [0.518, 2.07, 16.853], [3.858, 2.487, 17.006], [5.557, 3.64, 15.175], [8.85, 7.669, 14.517], [6.747, 1.993, 17.123]]}, "structure_after_r2SCAN": {"cell_angstrom": [10.5, 10.5, 28.0], "elements": "O O O O O O Si O O O O O Si Si O O Si O O Si O O Si Si O O O Si O Si Si O O O O O Si O O O Si O O Si Si Si O Si Si Si Si Si O O Si Si O O O O O Si O O Si O O O O O O O Hf O Hf Hf O Hf Hf Hf O Hf O O O O O O O Hf Hf O Hf Hf O O O O Hf O O O Hf O O O O Hf O O O O O Hf O O O Hf Hf Hf O Hf O O O Hf Hf O O O O O O O O O O Hf Hf O O O Hf O O Nd Sc Nd Sc O O O O O", "tags": "1101110100001111010000111111010101100110101000101111100111111001100000012111212122221221212121112122112121121112211121111222212211221222212111221111111111", "positions_angstrom": [[10.106, 3.308, 10.922], [3.976, 9.423, 13.055], [5.738, 10.232, 6.328], [4.312, 5.607, 16.858], [3.178, 10.593, 17.198], [4.433, 2.215, 10.343], [6.43, 6.566, 7.556], [2.998, 3.617, 14.897], [1.25, 0.537, 7.441], [0.655, 1.933, 5.32], [3.642, 8.702, 6.766], [6.142, 5.999, 9.077], [6.476, 3.96, 12.478], [4.825, 6.314, 9.966], [10.07, 1.226, 9.074], [5.249, 7.234, 14.095], [0.728, 7.141, 7.957], [2.17, 1.751, 9.521], [9.621, 7.134, 5.41], [8.644, 1.46, 8.295], [10.139, 5.967, 7.714], [3.02, 0.403, 5.648], [5.409, 5.576, 18.046], [0.707, 10.353, 13.715], [7.405, 8.148, 12.522], [8.228, 1.29, 11.423], [9.963, 7.494, 11.929], [4.202, 2.746, 15.514], [0.461, 9.756, 5.215], [6.188, 6.969, 12.804], [0.999, 1.764, 8.477], [3.946, 4.941, 10.044], [2.16, 6.698, 7.304], [0.809, 7.445, 9.54], [7.547, 3.907, 11.29], [4.944, 6.432, 6.841], [1.363, 0.512, 5.824], [7.992, 2.605, 9.215], [9.755, 9.684, 13.272], [7.773, 0.113, 8.069], [3.583, 0.983, 9.636], [8.379, 9.39, 5.898], [6.596, 2.51, 13.201], [7.14, 9.61, 6.955], [4.124, 10.233, 6.705], [3.674, 7.267, 7.476], [4.852, 4.024, 12.208], [10.28, 2.947, 6.305], [0.862, 7.157, 11.128], [9.06, 8.192, 13.071], [2.83, 9.525, 11.94], [8.558, 2.728, 10.762], [2.318, 3.413, 11.528], [0.056, 8.493, 7.361], [9.87, 8.713, 5.908], [3.823, 3.629, 11.007], [1.599, 10.509, 12.369], [2.111, 8.062, 11.676], [6.596, 9.893, 16.971], [10.318, 7.335, 17.219], [0.428, 3.969, 13.324], [9.252, 5.818, 6.358], [8.962, 2.128, 6.843], [5.314, 6.913, 11.402], [0.811, 4.045, 11.783], [9.746, 4.379, 5.714], [3.961, 7.389, 9.072], [6.796, 8.162, 7.619], [7.65, 5.815, 6.763], [4.055, 0.388, 8.199], [0.745, 3.134, 7.621], [3.543, 10.209, 10.624], [5.213, 6.837, 21.344], [7.552, 7.592, 16.962], [5.098, 0.687, 17.537], [8.831, 5.966, 17.397], [5.212, 2.953, 22.817], [6.843, 8.578, 18.678], [3.462, 4.249, 22.447], [1.182, 0.254, 16.598], [1.713, 2.954, 22.819], [6.964, 9.5, 22.445], [10.463, 0.47, 21.059], [6.962, 3.0, 20.863], [8.699, 6.951, 19.215], [5.215, 8.206, 22.815], [5.212, 0.146, 22.869], [7.439, 0.194, 14.552], [3.461, 2.999, 20.862], [0.107, 3.255, 15.13], [3.463, 9.5, 22.445], [5.01, 9.587, 18.884], [6.96, 4.25, 22.447], [0.046, 2.99, 18.748], [1.215, 9.826, 18.455], [1.712, 4.357, 18.513], [3.463, 0.472, 21.055], [8.758, 1.964, 19.227], [8.711, 6.836, 21.345], [10.466, 8.25, 20.858], [2.716, 6.539, 14.749], [8.995, 4.326, 18.596], [10.463, 9.497, 22.446], [1.779, 1.902, 19.288], [3.464, 5.722, 21.058], [9.839, 9.932, 16.569], [5.178, 1.788, 19.24], [1.712, 6.836, 21.343], [0.56, 1.216, 14.566], [10.346, 4.869, 16.299], [6.886, 5.059, 17.547], [8.713, 8.205, 22.816], [8.712, 0.146, 22.874], [7.173, 3.237, 18.784], [4.891, 1.277, 15.243], [6.746, 5.448, 13.127], [10.464, 2.997, 20.865], [8.189, 9.21, 15.865], [10.189, 8.548, 18.805], [3.308, 3.232, 18.87], [1.578, 9.487, 14.834], [5.214, 1.586, 21.344], [3.464, 8.249, 20.86], [1.712, 5.395, 22.87], [5.212, 5.396, 22.872], [6.995, 2.134, 15.209], [1.713, 1.586, 21.346], [8.714, 2.955, 22.82], [5.091, 4.34, 19.057], [8.706, 3.002, 15.086], [8.709, 5.395, 22.873], [6.961, 5.722, 21.057], [1.769, 7.328, 19.155], [6.966, 8.25, 20.859], [1.712, 8.204, 22.814], [6.965, 0.474, 21.057], [1.714, 0.145, 22.872], [3.07, 8.894, 18.651], [10.462, 4.25, 22.449], [3.209, 8.083, 16.872], [5.45, 6.918, 18.981], [8.524, 9.557, 18.948], [8.715, 1.587, 21.348], [10.46, 5.722, 21.059], [1.05, 5.579, 11.308], [1.806, 6.155, 16.986], [3.41, 8.343, 14.84], [6.606, 0.261, 12.488], [4.305, 5.388, 14.814], [0.525, 2.145, 16.932], [3.903, 2.566, 17.1], [5.522, 3.709, 15.228], [8.822, 7.699, 14.567], [6.759, 2.109, 17.194]]}, "notes_on_the_results": {"known_limit": "Where our DFT code holds a lanthanide's 4f shell in the core, it uses pslibrary's PAW files with an added f projector. That projector was set by agreement with VASP, so a repeat in VASP isn't wholly independent. "}, "run_times": ["melt and quench of 2 cells with the learned potential PET-MAD, 64 runs (154 atoms): 2,997 to 4,966 s each on 4 vCPUs (AMD EPYC, Intel Xeon).", "r²SCAN relaxation in our DFT code, 128 runs (154 atoms): 98 to 805 s each on 16 vCPUs (AMD EPYC, Intel Xeon).", "HSE06 single point in our DFT code, 4 runs (154 atoms): 372 to 585 s each on 16 vCPUs (AMD EPYC)."]}